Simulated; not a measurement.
{"formula": "C16H18OS", "space_group": "P-1", "property": "Bader charges", "method": {"name": "r²SCAN+rVV10, with Bader's analysis of the density", "program": "our DFT code", "known_error": "In our tests on over 100 crystals, our DFT code's and VASP's mean charges of an element differed by 0.01 e in the median, and by about 0.3 e at most, in perchlorates, where our DFT code's match a calculation with all the electrons."}, "notes": ["Sites are numbered by element in the order of the structure's list, and are given only where an element's atoms differ by 0.05 e or more.", "A Bader charge is not an oxidation state: in a salt it's usually smaller, and in an alloy it also counts how the atoms share the space.", "Our own script averages the atoms' charges, and gives any maximum of the density on a bond between two like atoms of a non-metal or metalloid to those atoms.", "The remaining notes are on the crystal's structure and ground state.", "In a crystal of molecules, the gap in r²SCAN+rVV10 was typically 35 to 45% narrower than by G₀W₀ in our tests."], "structure": {"cell": {"a": 5.457, "b": 8.905, "c": 13.469, "alpha": 84.11, "beta": 86.36, "gamma": 84.4}, "sites": [["C", "2i", 0.0248, 0.1235, 0.3655], ["C", "2i", 0.0307, 0.0136, 0.8064], ["C", "2i", 0.1589, 0.0805, 0.1951], ["C", "2i", 0.1642, 0.9699, 0.6373], ["C", "2i", 0.1855, 0.1485, 0.2823], ["C", "2i", 0.1914, 0.0391, 0.7235], ["C", "2i", 0.2237, 0.2516, 0.0389], ["C", "2i", 0.2332, 0.4614, 0.6341], ["C", "2i", 0.2463, 0.4594, 0.8805], ["C", "2i", 0.26, 0.3807, 0.5506], ["C", "2i", 0.3235, 0.11, 0.1027], ["C", "2i", 0.3424, 0.7294, 0.3986], ["C", "2i", 0.369, 0.6477, 0.3153], ["C", "2i", 0.3883, 0.5372, 0.7918], ["C", "2i", 0.4192, 0.4496, 0.7015], ["C", "2i", 0.473, 0.2859, 0.5336], ["H", "2i", 0.0483, 0.1758, 0.4331], ["H", "2i", 0.0501, 0.0688, 0.8733], ["H", "2i", 0.0358, 0.2431, 0.0171], ["H", "2i", 0.0638, 0.4327, 0.862], ["H", "2i", 0.0673, 0.5363, 0.647], ["H", "2i", 0.1149, 0.3928, 0.4983], ["H", "2i", 0.1768, 0.8048, 0.4097], ["H", "2i", 0.226, 0.3539, 0.0772], ["H", "2i", 0.2308, 0.5289, 0.9434], ["H", "2i", 0.2242, 0.6605, 0.2626], ["H", "2i", 0.2874, 0.9915, 0.5721], ["H", "2i", 0.3347, 0.2198, 0.2853], ["H", "2i", 0.3368, 0.1132, 0.7258], ["H", "2i", 0.2898, 0.6489, 0.7733], ["H", "2i", 0.3323, 0.0123, 0.0591], ["H", "2i", 0.4306, 0.444, 0.184], ["H", "2i", 0.511, 0.1233, 0.1224], ["H", "2i", 0.4955, 0.2253, 0.4673], ["O", "2i", 0.3382, 0.6882, 0.0509], ["S", "2i", 0.4091, 0.2789, 0.923]], "relaxed_in": "r²SCAN+rVV10", "starting_structure": "a measured one from the Crystallography Open Database"}, "values": {"mean_charges_e": {"C": -0.05, "H": 0.05, "O": -1.34, "S": 1.25}, "charges_of_unlike_sites_e": {"C1": -0.05, "C2": -0.05, "C3": -0.02, "C4": -0.05, "C5": -0.05, "C6": -0.04, "C7": -0.16, "C8": -0.05, "C9": -0.16, "C10": -0.03, "C11": 0.03, "C12": -0.04, "C13": -0.05, "C14": 0.03, "C15": -0.03, "C16": -0.04, "H1": 0.04, "H2": 0.04, "H3": 0.1, "H4": 0.06, "H5": 0.03, "H6": 0.04, "H7": 0.06, "H8": 0.05, "H9": 0.1, "H10": 0.05, "H11": 0.04, "H12": 0.04, "H13": 0.08, "H14": 0.04, "H15": 0.02, "H16": 0.02, "H17": 0.04, "H18": 0.04}, "mean_basin_volumes_Å3": {"C": 10.6, "H": 6.6, "O": 18.9, "S": 15.8}}, "ground_state": {"method": "r²SCAN+rVV10", "program": "our DFT code", "energy_above_hull_meV_per_atom": 144, "magnetic_order": "none"}, "run_times": {"this_property": ["Our DFT code, r²SCAN+rVV10 single point with Bader charges (72 atoms, 80 k-points): 44 s on 16 vCPUs (Intel Xeon)."]}}